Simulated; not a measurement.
{"formula": "FrInSe", "space_group": "Cmcm", "property": "band gap", "method": {"name": "HSE06, without phonons or spin–orbit coupling, but for the values that name the coupling", "program": "dft", "known_error": "In our tests HSE06 closed several narrow gaps, of up to 0.3 eV, and an optical one of 0.75 eV. A zero can also be false where the real crystal has a lower symmetry."}, "notes": ["The calculation keeps the crystal's symmetry, so it could miss a gap that needs orbitals or charges to order, or atoms to pair.", "The remaining notes are on the crystal's structure and ground state.", "Nearly all the compounds of Fr from which the hull is built are copies of like elements' compounds, so a missing competing phase is likelier than usual."], "caution": "The crystal's structure or ground state is in some doubt; see the notes after the results.", "values": {"band_gap_eV": 0.0, "band_gap_with_spin_orbit_eV": 0.0}, "structure": {"cell": {"a": 4.168, "b": 19.229, "c": 5.504}, "sites": [["Fr", "4c", 0, 0.1792, 0.25], ["In", "4c", 0, 0.9719, 0.25], ["Se", "4c", 0, 0.3775, 0.25]], "relaxed_in": "r²SCAN+rVV10", "starting_structure": "a guess, made by putting other elements into a known structure and scaling its cell"}, "ground_state": {"method": "r²SCAN+rVV10", "program": "dft", "energy_above_hull_meV_per_atom": 41, "band_gap_eV": 0.0, "band_gap_with_spin_orbit_eV": 0.0, "magnetic_order": "none"}, "notes_on_the_results": {"notes": ["The bands touch, cross or nearly do, so any gap is under 0.05 eV.", "The band edges aren't followed once the gap has closed, so how far the bands overlap or have crossed is unknown.", "When HSE06 is made self-consistent with spin–orbit coupling, any gap is still under 0.05 eV.", "The remaining notes are on the crystal's structure and ground state.", "The ground state's bands, in r²SCAN+rVV10, touch or overlap only slightly, and that functional can close a real gap."]}, "run_times": {"this_property": ["HSE06 single point with band energies (6 atoms, 100 k-points, bands at 4 k-points): 52 s on 16 vCPUs (Intel Xeon).", "HSE06+SOC single point with band energies (6 atoms, 100 k-points, bands at 1 k-point): 5.1 h on 32 vCPUs (Intel Xeon).", "Together these used 162 vCPU-hours."]}}